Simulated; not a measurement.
{"formula": "Pb4ZrTi3O12", "space_group": "I4mm", "property": "point defect", "of": {"defect": "F on O's site", "site": ["O", "2a", 0, 0, 0.0594]}, "method": {"name": "r²SCAN supercell at one k-point, searched from several starting structures in PBEsol, corrected for its size, and set against HSE06's band edges", "program": "VASP 6.6.1, with our DFT code for the band edges and the permittivity, and pydefect 0.10.1 for the correction", "known_error": "Twenty donors' levels were 0.15 eV from measured ones on average, but the seven deeper than 0.1 eV were 0.4 off and the worst 1.4; formation energies were 0.5 eV off for Schottky and Frenkel pairs, nearly all in halides, and a like calculation of neutral oxygen vacancies was 0.8 eV off."}, "notes": ["Only the nearest neighbours are listed, so longer bonds may be left out. In such a compound of Pb and Ti, HSE06's gap may be too wide as well as too narrow, and the levels' depths err with it. The edges' error also passes into the formation energies of charged states, and of those with a shallow or localised carrier.", "The remaining notes are on the crystal's structure and ground state.", "The gap in r²SCAN is typically 20 to 30% too narrow, by our tests."], "caution": "Some of these results are doubtful; see the notes after them.", "values": {"host_band_gap_eV": 3.33, "stable_charges": [1], "further_charges_may_be_stable": true, "transition_levels": [], "formation_energy_with_fermi_level_at_valence_band_top_eV": {"+1": -1.69}, "formation_energy_with_fermi_level_in_mid_gap_eV": -0.03, "growth_for_these_energies": {"favours_the_defect": "most", "chemical_potentials_from_elements_at_0_K_eV": {"F": -3.87, "O": -2.5}, "in_equilibrium_with": ["the phases into which the crystal would decompose, in its place", "elemental Pb", "solid ZrO₂ from the Materials Project", "solid PbTiO₃ from the Materials Project", "solid Pb₂OF₂ from the Materials Project"]}}, "structure": {"cell": {"a": 7.869, "c": 8.669}, "sites": [["Pb", "8c", 0.241, 0.241, 0], ["Zr", "2a", 0, 0, 0.2853], ["Ti", "2a", 0, 0, 0.7703], ["Ti", "4b", 0, 0.5, 0.2744], ["O", "2a", 0, 0, 0.0594], ["O", "2a", 0, 0, 0.5675], ["O", "4b", 0, 0.5, 0.0734], ["O", "8d", 0.2482, 0, 0.8185], ["O", "8d", 0.2601, 0, 0.3261]], "relaxed_in": "r²SCAN", "starting_structure": "an ordered model of a disordered alloy, made by putting other elements into a structure from the Materials Project or the Crystallography Open Database and relaxing it with the learned potential PET-OMat"}, "ground_state": {"method": "r²SCAN", "program": "our DFT code", "energy_above_hull_meV_per_atom": 17, "magnetic_order": "none"}, "notes_on_the_results": {"notes": ["Charges from +1 to −1 were calculated, in a supercell of 80 atoms whose images lie 11.1 Å apart. There, at one mean-value k-point, away from Γ, VASP relaxed nine defect structures with PBEsol, and then, with r²SCAN, the best at each charge that the defect held. A relaxation stops, often at its first step in the second functional, once it is predicted to gain under 4 meV more in the first or 8 meV in the second, and that gain is counted. One that runs out of steps may have up to 50 meV left. The size correction (after Kumagai and Oba) uses a static permittivity of 20 to 99 by axis. Of three sites it is on the one that is lowest at a charge of +1, by 0.07 and 0.15 eV in PBEsol. Its other charges were started only there, and on another site its levels may differ. Of the five sites that O has, only three were calculated.", "Aligned by the mean electrostatic potential, HSE06's valence-band top lies 0.39 eV below r²SCAN's, and its conduction-band bottom 0.53 eV above r²SCAN's, whose gap is 2.41 eV with the supercell's settings. These values leave out spin–orbit coupling, which narrows the ground state's gap by 0.02 eV. Unless it is said below, a deep level stays put while those edges move, so its depth changes by that edge's shift.", "It isn't known whether the defect can turn negative.", "At a charge of +1, it has 1 Zr at 2.11 Å, where O had 1 Zr at 1.96 Å. At a charge of 0 the defect has the localised electron. 69% of its orbital is on one Ti. The Ti's 5 bonds to O, of 1.77 to 2.00 Å, lengthen by between 0.03 and 0.06 Å, and its bond to F, of 2.69 Å, lengthens by 0.05 Å.", "These energies put the crystal 17 meV per atom above its competing phases of other formulas, which is within the functional's error, so it is taken as level with them, which narrows the chemical potentials' range or fixes them.", "The following capture's numbers are only for information, and aren't settled, since the energy of one of its two charges isn't. At a charge of 0 the defect can capture a hole from the valence-band top, which frees 3.09 eV. The atoms then move, by 1.4 amu^½ Å in mass-weighted distance, and give 0.58 eV to phonons, so the emission peaks at 2.50 eV. Of that relaxation, 0.26 eV is the correction for the cell's size, mostly for the ions' polarisation beyond it. The motion and its forces are only those within the cell. By the forces that set off that motion, the phonons' mean energy is 77 meV, and so the Huang–Rhys factor is 7.5. That makes the band 0.50 eV wide at half its height in the cold, and 0.53 eV at 300 K. The two states' parabolas cross 2.7 eV up, which is the classical barrier to capture without light. Any error in HSE06's gap passes into these energies.", "An electron traps itself beside it by 0.24 eV, and in the perfect crystal by 0.26 eV, so the defect hardly binds it, and the energy and levels at a charge of 0 aren't counted.", "These numbers aren't settled, and are only for information. With the Fermi level at the valence-band top, the formation energy came out at 1.39 eV at a charge of 0. A localised carrier's energy is from an orbital of the distorted cell without it, and moves with its band edge from r²SCAN to HSE06. Counted from the valence-band top, the runs put the level (+1/0) at 3.08 eV.", "F₂ and O₂ are taken as no richer than at 1000 K and 1 bar, and all else is at 0 K. With the Fermi level less than 1.69 eV above the valence-band top its energy is below zero, so it would form until it had pushed the Fermi level back."]}, "run_times": {"this_property": ["Our DFT code, r²SCAN single point (20 atoms, 32 k-points): 10 s on 4 vCPUs (AMD EPYC).", "Our DFT code, HSE06 single point (20 atoms, 32 k-points): 41 s on 16 vCPUs (AMD EPYC).", "Our DFT code, r²SCAN single point with band energies (20 atoms, 4×4×4 k-mesh, bands at 4 k-points): 15 s on 4 vCPUs (AMD EPYC).", "Our DFT code, r²SCAN DFPT Γ-point phonons, permittivity and Born charges with their ground state (20 atoms, 75 k-points, 75-point k-mesh for the density and further k-points of its own for the field's response): 69 s on 16 vCPUs (AMD EPYC).", "Our DFT code, r²SCAN DFPT Γ-point phonons with their ground state (20 atoms, 6×6×6 k-mesh): 2.3 min on 16 vCPUs (AMD EPYC).", "pydefect, finite-size charge corrections, 11 runs: 2 to 4 s each on 4 vCPUs, summing to 31 s.", "Its runs, timed or not, include those on the perfect crystal, and any on an element, but not those behind its hull of competing phases."]}}